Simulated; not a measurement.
{"formula": "LiFeBO3", "space_group": "P1", "property": "band gap", "method": {"name": "HSE06, without phonons or spin–orbit coupling", "program": "dft", "known_error": "In our tests on 44 magnetic insulators of 3d metals, HSE06 missed the measured gap, mostly an edge of absorption, by 0.7 eV on average, and was usually too wide."}, "notes": ["The least direct gap is taken within one spin.", "HSE06's band edges were sought on its k-mesh, at points where the ground state's bands lie at or near their edges, and where its own levels pointed to a narrower gap. So a place that symmetry doesn't fix is usually taken from those bands, and is only rough.", "Excitations within a partly filled d shell can absorb light far below this gap.", "Coordinates of k are in the reciprocal axes of the conventional cell.", "The remaining notes are on the crystal's structure and ground state.", "r²SCAN+U can choose the wrong magnetic order, or give one to a crystal that really has none.", "With a U, an order of the d orbitals can distort a crystal far more than it really does."], "caution": "The crystal's structure or ground state is in some doubt; see the notes after the results.", "structure": {"cell": {"a": 3.123, "b": 8.057, "c": 8.065, "alpha": 60.19, "beta": 89.07, "gamma": 89.14}, "sites": [["Li", "1a", 0, 0, 0], ["Li", "1a", 0.0043, 0.2523, 0.4308], ["Li", "1a", 0.9684, 0.5698, 0.6852], ["Fe", "1a", 0.469, 0.2892, 0.0722], ["Fe", "1a", 0.4891, 0.6408, 0.3243], ["Fe", "1a", 0.5194, 0.8922, 0.7206], ["B", "1a", 0.0031, 0.6078, 0.039], ["B", "1a", 0.4906, 0.2744, 0.7048], ["B", "1a", 0.9772, 0.9408, 0.3708], ["O", "1a", 0.0123, 0.1367, 0.2645], ["O", "1a", 0.0447, 0.5212, 0.2348], ["O", "1a", 0.0578, 0.803, 0.9269], ["O", "1a", 0.4714, 0.4716, 0.6171], ["O", "1a", 0.4965, 0.1858, 0.5957], ["O", "1a", 0.5016, 0.1658, 0.9018], ["O", "1a", 0.9073, 0.5, 0.9546], ["O", "1a", 0.9422, 0.8353, 0.28], ["O", "1a", 0.9804, 0.8509, 0.567]], "relaxed_in": "r²SCAN+U (U = 2.5 eV on Fe)", "starting_structure": "a calculated one from the Materials Project"}, "values": {"band_gap_eV": 3.34, "gap_type": "between opposite spins", "valence_top_at": "near k = (0.15, 0, −0.07)", "conduction_bottom_at": "Γ", "least_direct_gap_eV": 3.39, "least_direct_gap_at": "Γ", "sizes_of_the_largest_moments_within_atomic_spheres_μB": {"Fe": 3.4}}, "ground_state": {"method": "r²SCAN+U", "program": "dft", "energy_above_hull_meV_per_atom": 6, "band_gap_eV": 2.75, "magnetic_order": "ferrimagnetic", "kind_of_order_is_decided_in_this_method": false}, "notes_on_the_results": {"notes": ["The valence top is in the majority spin, and the conduction bottom in the other.", "The remaining notes are on the crystal's structure and ground state.", "The crystal's relaxation began in space group P-6 with 18 atoms in the primitive cell, and didn't keep that symmetry.", "Another structure of this formula, one from the Materials Project in space group Cc, lies 5 meV per atom below the crystal.", "The lowest calculated mixture of competing phases rests on the fitted energy of Fe, with which that metal's compounds are usually off by 0.1 eV for each of its atoms, and seldom by over 0.3. Alloys and other metal-rich compounds of Fe are left out in r²SCAN+U, and one of them might lower the mixture.", "The magnetic order is undecided, since the lowest states are too close to rank with confidence."]}, "run_times": {"this_property": ["HSE06 single point with band energies (18 atoms, 48 k-points, bands at 5 k-points, spin-polarised): 1.8 min on 16 vCPUs (Intel Xeon)."]}}